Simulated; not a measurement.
{"formula": "Ba2Ga2Ge", "space_group": "C2/m", "property": "plasma frequency and Fermi velocity", "method": {"name": "r²SCAN", "program": "The DFT code and BoltzTraP2 26.3.1", "known_error": "In our tests on 28 metals, its plasma frequencies missed the measured ones by 13% in the median and were mostly too high, most of all in the magnets Fe and FeSn, at 1.7 and 2.6 times the measured."}, "notes": ["BoltzTraP2 interpolated the bands from 184 irreducible k-points. The sums over the Fermi surface are at 300 K, without spin–orbit coupling. The plasma frequency is Drude's, unscreened. All electrons are taken to have one mean free path λ, which isn't calculated. Correlations that make electrons heavier are left out."], "values": {"plasma_frequency_eV": 2.33, "rms_fermi_velocity_1e5_m_per_s": 3.91, "resistivity_times_mean_free_path_1e-16_ohm_m2": 37.6, "lowest_plasma_frequency_eV": 1.48, "highest_plasma_frequency_eV": 3.41, "resistivity_times_mean_free_path_along_best_axis_1e-16_ohm_m2": 18.9, "resistivity_times_mean_free_path_along_worst_axis_1e-16_ohm_m2": 78.6}, "structure": {"cell": {"a": 12.766, "b": 4.341, "c": 11.909, "beta": 110.23}, "sites": [["Ba", "4i", 0.0989, 0, 0.3997], ["Ba", "4i", 0.2912, 0, 0.8612], ["Ga", "4i", 0.0255, 0, 0.9098], ["Ga", "4i", 0.3752, 0, 0.3661], ["Ge", "4i", 0.4327, 0, 0.1795]], "relaxed_in": "r²SCAN", "starting_structure": "a calculated one from the Alexandria database"}, "ground_state": {"method": "r²SCAN", "program": "dft", "energy_above_hull_meV_per_atom": 77, "magnetic_order": "none"}, "notes_on_the_results": {"notes": ["The plasma frequency is 3.41 eV along b, 1.57 at 9° from the normal to the bc plane and 1.48 at 9° from c, with a root mean square of 2.33. On their own k-mesh, these sums have 0.42 states per eV and atom at the Fermi level.", "The resistivity times λ is 18.9 × 10⁻¹⁶ Ω m² along b, 70.2 at 4° from the normal to the bc plane and 78.6 at 4° from c, with a harmonic mean of 37.6."]}, "run_times": {"this_property": ["r²SCAN single point with band energies, 3 runs (10 atoms, 162 k-points): from 16 s (bands at 82 k-points) to 26 s (bands at 320 k-points) on 16 vCPUs (AMD EPYC), summing to 64 s.", "BoltzTraP2, band interpolation and Boltzmann transport, 2 runs (10 atoms, 5 bands): 4 s (82 irreducible k-points) and 4 s (184 irreducible k-points) on 4 vCPUs (AMD EPYC).", "Together these used 18 vCPU-minutes."]}}